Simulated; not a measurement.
{"formula": "P3Te2O12", "space_group": "R-3", "property": "electric field gradients and quadrupole couplings", "method": {"name": "r²SCAN", "program": "dft", "known_error": "In our tests on 74 crystals, none a known magnet or with a U, 83 quadrupole couplings lay typically 10% from the measured ones, but small ones can be far off, and in four salts with nearly degenerate d orbitals Fe's Mössbauer splittings were mostly 1.6 to 3 times too large."}, "notes": ["The gradients are for atoms at rest. Vzz is the tensor's principal value of largest size. A coupling is the size of eQVzz/h, for the isotope's tabulated quadrupole moment Q (Stone, IAEA, INDC(NDS)-0833, 2021). A site's number counts its element's sites in the structure's order.", "Spin–orbit coupling is left out, which can move the gradients at and beside Te. In our tests it moved some heavy elements' by next to nothing, and Bi's in Bi₂Se₃ by over half.", "The gradients are those of the magnetic state, whose order, uneven filling of the orbitals or slight distortion can give a site a gradient or an asymmetry that the structure's symmetry forbids. Where it makes a site's atoms differ, the largest is given. An NQR line leaves out the hyperfine field of that order, which would split it.", "The remaining notes are on the crystal's structure and ground state.", "r²SCAN can choose the wrong magnetic order, or give one to a crystal that really has none."], "caution": "The crystal's structure or ground state is in some doubt; see the notes after the results.", "structure": {"cell": {"a": 8.611, "c": 21.924}, "sites": [["P", "18f", 0.0021, 0.3023, 0.2536], ["Te", "6c", 0, 0, 0.1579], ["Te", "6c", 0, 0, 0.3623], ["O", "18f", 0.0185, 0.7596, 0.6814], ["O", "18f", 0.0341, 0.1945, 0.5799], ["O", "18f", 0.0772, 0.2285, 0.8938], ["O", "18f", 0.0856, 0.2134, 0.2126]], "relaxed_in": "r²SCAN", "starting_structure": "a calculated one from the Alexandria database"}, "values": {"sites": {"P": {"Vzz_1e21_V_per_m2": -3.29, "asymmetry": 0.5}, "Te1": {"Vzz_1e21_V_per_m2": -4.16, "asymmetry": 0.0}, "Te2": {"Vzz_1e21_V_per_m2": -23.8, "asymmetry": 0.0}, "O1": {"Vzz_1e21_V_per_m2": 8.88, "asymmetry": 0.28, "Vzz_axis": "towards a neighbouring P", "isotope": "17O", "quadrupole_coupling_size_MHz": 5.49, "highest_NQR_line_MHz": 1.62}, "O2": {"Vzz_1e21_V_per_m2": 12.4, "asymmetry": 0.61, "Vzz_axis": "at 27° to its shortest bond (to P)", "isotope": "17O", "quadrupole_coupling_size_MHz": 7.7, "highest_NQR_line_MHz": 2.17}, "O3": {"Vzz_1e21_V_per_m2": 13.5, "asymmetry": 0.3, "Vzz_axis": "at 16° to its shortest bond (to P)", "isotope": "17O", "quadrupole_coupling_size_MHz": 8.35, "highest_NQR_line_MHz": 2.46}, "O4": {"Vzz_1e21_V_per_m2": 13.0, "asymmetry": 0.44, "Vzz_axis": "at 23° to its shortest bond (to P)", "isotope": "17O", "quadrupole_coupling_size_MHz": 8.03, "highest_NQR_line_MHz": 2.33}}}, "ground_state": {"method": "r²SCAN", "program": "dft", "energy_above_hull_meV_per_atom": 57, "magnetic_order": "ferromagnetic", "kind_of_order_is_decided_in_this_method": false}, "notes_on_the_results": {"notes": ["By Löwdin's projections, O2's p orbital along the axis of Vzz holds 1.47 electrons, and the two across it 1.79 each on average; O3's p orbital along the axis of Vzz holds 1.47 electrons, and the two across it 1.81 each on average; O4's p orbital along the axis of Vzz holds 1.47 electrons, and the two across it 1.81 each on average. These counts move charge from anions to cations, so they compare only between sites with like neighbours, and to about 0.03 electron. In our tests such counts followed large changes of a gradient, but not always those of about 10%.", "The remaining notes are on the crystal's structure and ground state.", "The crystal's relaxation moved far from the starting structure.", "The magnetic order is undecided, since a rougher run with opposed spins, which are slight within the atomic spheres, ended near or below parallel spins and wasn't followed up.", "In r²SCAN, a gap as narrow as this crystal's is often half the real one, or less.", "By the formula's charges, its Te has a partly filled s shell, so in the real crystal those ions may split into two valences, and have no moments. In our tests the lowest forms of BaBiO₃, SrBiO₃ and BiO₂ had two Bi sites and no moments."]}, "run_times": {"this_property": ["r²SCAN single point with electric field gradients (34 atoms, 98 k-points, spin-polarised): 28 s on 16 vCPUs (AMD EPYC).", "r²SCAN single point (34 atoms, 98 k-points, spin-polarised): 38 s on 16 vCPUs (Intel Xeon).", "Together these used 18 vCPU-minutes."]}}